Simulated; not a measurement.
{"formula": "TiO", "space_group": "P1", "property": "a calculation that gave no result", "of": {"calculation": "magnetocrystalline anisotropy", "settings": {"functional": "r2SCAN", "self-consistent": false}}, "method": {"name": "magnetocrystalline anisotropy, for the crystal as relaxed in r²SCAN+U (U = 1.4 eV on Ti)", "program": "dft"}, "notes": ["The remaining notes are on the crystal's structure and ground state.", "r²SCAN+U can choose the wrong magnetic order, or give one to a crystal that really has none.", "A U can give moments to a compound with one d electron that really has none, as it does the metal SrVO₃, and VO₂, whose ions really pair."], "caution": "The crystal's structure or ground state is in some doubt; see the notes after the results.", "structure": {"cell": {"a": 5.268, "b": 5.218, "c": 5.952, "alpha": 105.46, "beta": 89.62, "gamma": 100.75}, "sites": [["Ti", "1a", 0, 0, 0], ["Ti", "1a", 0.0043, 0.0068, 0.4846], ["Ti", "1a", 0.2346, 0.4862, 0.3704], ["Ti", "1a", 0.2799, 0.499, 0.8458], ["Ti", "1a", 0.5284, 0.9892, 0.2334], ["Ti", "1a", 0.7524, 0.4692, 0.5949], ["Ti", "1a", 0.7574, 0.4552, 0.1136], ["O", "1a", 0.1092, 0.7327, 0.6772], ["O", "1a", 0.1284, 0.7385, 0.1728], ["O", "1a", 0.3738, 0.2486, 0.0588], ["O", "1a", 0.3863, 0.2311, 0.532], ["O", "1a", 0.6422, 0.7254, 0.4094], ["O", "1a", 0.6471, 0.7285, 0.9294], ["O", "1a", 0.9021, 0.2484, 0.8015]], "relaxed_in": "r²SCAN+U (U = 1.4 eV on Ti)", "starting_structure": "a calculated one from the Open Quantum Materials Database"}, "ground_state": {"method": "r²SCAN+U", "program": "dft", "energy_above_hull_meV_per_atom": 49, "magnetic_order": "ferrimagnetic"}, "notes_on_the_results": {"notes": ["The anisotropy is not settled, since in r²SCAN the moments shrink to 0.76 μB or less, from 1.05 in the ground state.", "The remaining notes are on the crystal's structure and ground state.", "Another structure of this formula, one from the Materials Project in space group P-62m, lies 36 meV per atom below the crystal.", "The lowest calculated mixture of competing phases rests on the fitted energy of Ti, with which that metal's compounds are usually off by 0.1 eV for each of its atoms, and seldom by over 0.3. Alloys and other metal-rich compounds of Ti are left out in r²SCAN+U, and one of them might lower the mixture."]}, "run_times": {"this_calculation": ["r²SCAN single point with force-theorem magnetic anisotropy, stopped by an error (14 atoms, 100 k-points, spin-polarised): 4.3 min on 16 vCPUs (Intel Xeon).", "r²SCAN single point, 4 runs (14 atoms, spin-polarised): from 56 s (100 k-points) to 8.4 min (280 k-points) on 16 vCPUs (Intel Xeon), summing to 21 min.", "Together these used 6.7 vCPU-hours."]}}